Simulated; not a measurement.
{"material": "amorphous SiO₂/largely crystalline HfO₂ with an oxide layer of 50% Dy and 50% Pr", "family": "dipole layers between amorphous silica and largely crystalline hafnia", "design": {"dopant": "Pr", "codopant": "Dy", "share": 50}, "added_cations_1e14_per_cm2": {"Dy": 3.63, "Pr": 3.63}, "method": "Learned potentials made this structure. NEP89 quenched the two films, and PET-MAD relaxed them, and then, with every mass set to 25 u, melted the middle of the stack at 5000 K, held it at 3200 K for 4.5 ps, cooled it to 1400 K in 9 ps and then to 100 K, and relaxed it. r²SCAN in our DFT code at 500 eV (PAW, Γ point, dipole correction) then relaxed it for up to 12 steps, towards 0.12 eV/Å. Atoms tagged 0 stayed where the potentials put them, and those tagged 2 moved as one body. The undoped stacks' and crystalline oxides' values were calculated beforehand in our DFT code, with the same PAW files. A threshold shift is the vacuum step of a blank, which is the same stack with a layer of HfO₂, less this stack's. The learned potential is poor for open 4f shells, so it melted Y in place of Dy, and only the DFT relaxation tells the two apart. There Dy is trivalent, with its 4f electrons held in the core, so their levels are left out of the gap. The learned potential is poor for open 4f shells, so it melted La in place of Pr, and only the DFT relaxation tells the two apart. There Pr is trivalent, with its 4f electrons held in the core, so their levels are left out of the gap.", "check_against_measurements": "This method missed its check: for six elements, differences between mean shifts were 0.32 V off, where 0.25 was allowed and predicting no change gives 0.44. That supports a large change's direction, and not its size. The other quantities are unchecked. Measured with Dy alone, in other stacks: about −0.25 V from a 1 nm cap, of which an unknown share reached the interface (Van Elshocht et al., Journal of Vacuum Science and Technology B 27, 209, 2009). No measured shift was compared for Pr.", "limits": "There is no silicon channel, gate metal or fixed charge, and the layer was put at the interface by hand. The potentials have no explicit long-range electrostatics. PET-MAD's energies favour large dipoles more than r²SCAN's do, so it probably exaggerates differences between layers. The slab's free faces can set its gap. The melt's height is fixed by an assumed volume for each oxide, which the added thickness mostly repeats.", "note": "This is one small glass. Its step scatters from glass to glass by 0.6 to 1.2 V, depending on the layer, so only the mean of many is a prediction. A state's shares are as our DFT code divides it among the atoms, and another division would give other shares.", "caution": "Some of these results are doubtful; see the notes after them.", "zero_of_the_shifts": "The blank only adds HfO₂ to HfO₂, which should shift nothing, yet its vacuum step lies 0.26 ± 0.05 V from that of the stack with no layer, for an unknown cause. So the zero of these shifts is unsure by about that much, and those from the blank were mostly more negative than the measured ones.", "threshold_shift_of_all_cells_V": {"mean": -0.549, "standard_error": 0.068, "cells": 128, "mean_from_the_stack_with_no_layer": -0.284}, "r2SCAN": {"vacuum_step_hafnia_less_silica_eV": -1.528, "slab_gap_eV": 4.263, "highest_filled_state_shares": {"O": 0.95, "Si": 0.02, "Hf": 0.01, "Dy": 0.01, "Pr": 0.02}, "lowest_empty_state_shares": {"O": 0.41, "Si": 0.0, "Hf": 0.58, "Dy": 0.0, "Pr": 0.01}, "threshold_shift_V": -0.248, "largest_force_left_eV_per_angstrom": 0.225, "dopants": {"Dy": {"effective_coordination_number": 4.84, "oxygen_bond_angstrom": 2.23, "share_of_its_oxygens_on_Si": 0.55, "share_of_its_oxygens_on_Hf": 0.45}, "Pr": {"effective_coordination_number": 5.64, "oxygen_bond_angstrom": 2.435, "share_of_its_oxygens_on_Si": 0.38, "share_of_its_oxygens_on_Hf": 0.62}}, "Si_O_Si_bridges": 41, "oxygens_on_one_Si": 14, "O_O_bonds": 0}, "structure_from_the_learned_potentials": {"cell_angstrom": [10.5, 10.5, 30.0], "elements": "O O Si O Si Si Si O O O O Si O O O O O O O Si O Si O Si O Si Si O O Si O Si O O O O O Si O O Si O Si Si O O Si O O O O Si Si O O O Si O Si O O O O O O O O Si O Si Si O O O O O Hf O O Hf Hf Hf O O Hf O O O O O Hf O O Hf Hf Hf Hf O O O O O Hf O Hf O O O Hf O O O O O O O Hf Hf Hf Hf Hf O Hf Hf O O O O O O Hf O O Hf O O O Hf O O Hf O O O O O O O O Dy O Pr O O O O Dy Pr O Dy Pr Dy O Pr", "tags": "10101110010010010110101010010010010000111011101000000100111001110110001011212111111121122221121212111121122121122222111111212111111121111221111111111111111111111111", "positions_angstrom": [[3.324, 1.27, 10.087], [4.858, 1.587, 7.742], [4.867, 6.705, 9.618], [4.294, 5.002, 6.82], [9.869, 3.539, 12.058], [5.302, 4.472, 11.382], [3.013, 0.145, 11.245], [9.667, 4.363, 6.225], [8.791, 8.791, 8.368], [0.609, 4.479, 11.749], [9.619, 6.216, 7.888], [8.195, 3.984, 6.846], [4.24, 5.487, 10.536], [8.882, 0.385, 5.274], [7.023, 5.058, 6.489], [9.043, 3.019, 10.743], [2.601, 3.229, 6.009], [4.52, 10.003, 11.398], [6.34, 3.621, 10.406], [2.325, 1.642, 6.11], [1.077, 4.344, 16.455], [7.65, 1.052, 6.119], [1.391, 7.468, 12.251], [9.894, 7.629, 8.624], [5.324, 8.49, 13.309], [5.708, 5.776, 7.077], [1.197, 8.036, 6.349], [8.383, 6.968, 12.788], [0.794, 8.129, 7.946], [0.125, 5.529, 6.794], [5.402, 7.679, 10.739], [8.999, 10.402, 8.374], [2.305, 1.253, 7.713], [8.634, 4.31, 12.913], [0.942, 1.291, 5.367], [7.701, 0.554, 7.671], [5.988, 5.991, 8.665], [3.509, 1.893, 8.62], [7.196, 9.228, 11.403], [6.271, 5.367, 12.351], [7.887, 5.617, 12.18], [0.524, 9.231, 5.496], [5.646, 8.898, 11.755], [5.523, 8.42, 14.945], [2.659, 0.825, 12.669], [8.339, 3.732, 8.442], [2.27, 4.378, 15.313], [3.242, 3.494, 8.629], [4.696, 9.592, 7.186], [5.389, 7.23, 6.416], [7.774, 2.646, 6.066], [4.857, 0.524, 6.484], [4.173, 8.086, 7.093], [8.18, 5.441, 10.57], [3.883, 7.493, 8.587], [3.593, 0.827, 5.501], [7.933, 3.931, 9.989], [1.783, 9.632, 10.826], [0.631, 8.532, 11.33], [1.544, 5.079, 7.454], [6.196, 0.616, 5.586], [9.874, 9.421, 12.052], [4.216, 3.752, 12.309], [10.318, 7.678, 10.183], [0.556, 6.672, 5.728], [9.007, 0.246, 9.956], [10.221, 2.304, 13.03], [10.387, 0.167, 5.854], [2.803, 8.039, 6.232], [2.924, 4.26, 7.224], [8.514, 10.216, 11.428], [10.269, 0.291, 7.464], [5.508, 3.67, 18.319], [8.692, 1.151, 21.927], [6.236, 4.57, 22.903], [3.726, 1.26, 19.948], [1.961, 6.316, 23.88], [5.177, 6.328, 21.448], [0.92, 1.051, 20.615], [3.829, 4.712, 18.066], [9.185, 4.696, 19.866], [10.174, 10.124, 16.851], [5.017, 1.006, 17.598], [8.57, 8.072, 21.934], [9.646, 1.067, 23.657], [5.179, 9.814, 21.466], [2.775, 2.836, 22.01], [6.234, 1.069, 22.91], [8.432, 2.817, 24.004], [3.291, 8.068, 23.841], [7.124, 6.322, 22.284], [2.149, 3.28, 14.153], [10.161, 10.13, 18.95], [1.961, 9.813, 23.883], [4.231, 8.066, 21.979], [7.125, 2.818, 22.285], [1.707, 2.867, 20.222], [8.43, 6.312, 24.0], [0.707, 4.62, 20.613], [3.025, 1.052, 15.546], [8.395, 9.176, 17.161], [7.691, 10.029, 20.337], [9.648, 4.568, 23.645], [4.256, 8.418, 15.974], [6.62, 10.162, 17.269], [3.287, 1.065, 23.831], [0.21, 2.809, 22.941], [3.297, 8.056, 20.022], [7.124, 9.819, 22.288], [8.659, 4.424, 21.908], [2.687, 6.336, 21.99], [8.43, 9.813, 24.01], [0.209, 6.315, 22.944], [0.208, 9.813, 22.953], [6.234, 8.069, 22.912], [0.921, 4.562, 24.717], [4.222, 4.616, 21.988], [4.222, 1.031, 21.988], [5.796, 2.063, 19.256], [10.176, 3.164, 17.206], [2.972, 1.116, 17.483], [5.768, 8.864, 18.421], [9.646, 8.068, 23.653], [1.67, 6.386, 20.068], [3.289, 4.569, 23.829], [9.137, 6.336, 15.793], [0.5, 8.6, 16.042], [0.677, 8.119, 20.434], [10.149, 2.76, 19.272], [9.026, 3.178, 15.712], [4.063, 7.964, 17.968], [2.716, 9.843, 21.958], [0.921, 1.068, 24.726], [9.015, 1.08, 19.926], [7.774, 6.126, 20.292], [2.435, 9.798, 18.16], [3.267, 4.655, 20.075], [1.96, 2.814, 23.878], [0.92, 8.062, 24.725], [2.419, 6.416, 18.11], [1.709, 9.759, 20.094], [6.357, 9.849, 15.274], [7.562, 2.692, 20.259], [5.236, 2.816, 21.288], [6.404, 2.996, 14.792], [6.555, 7.212, 15.244], [0.718, 1.399, 16.845], [7.96, 0.842, 12.39], [2.06, 5.85, 14.686], [0.591, 6.546, 16.594], [2.41, 2.914, 18.316], [8.767, 8.087, 19.513], [9.549, 0.281, 15.037], [8.624, 4.346, 17.974], [3.678, 4.133, 16.09], [10.32, 6.215, 18.888], [2.25, 5.503, 12.446], [8.684, 8.227, 14.555], [7.577, 1.178, 18.269], [1.158, 1.233, 14.21], [4.462, 2.193, 14.061], [8.235, 1.961, 14.133], [5.017, 6.255, 17.789], [7.266, 4.947, 16.108]]}, "structure_after_r2SCAN": {"cell_angstrom": [10.5, 10.5, 30.0], "elements": "O O Si O Si Si Si O O O O Si O O O O O O O Si O Si O Si O Si Si O O Si O Si O O O O O Si O O Si O Si Si O O Si O O O O Si Si O O O Si O Si O O O O O O O O Si O Si Si O O O O O Hf O O Hf Hf Hf O O Hf O O O O O Hf O O Hf Hf Hf Hf O O O O O Hf O Hf O O O Hf O O O O O O O Hf Hf Hf Hf Hf O Hf Hf O O O O O O Hf O O Hf O O O Hf O O Hf O O O O O O O O Dy O Pr O O O O Dy Pr O Dy Pr Dy O Pr", "tags": "10101110010010010110101010010010010000111011101000000100111001110110001011212111111121122221121212111121122121122222111111212111111121111221111111111111111111111111", "positions_angstrom": [[3.387, 1.227, 10.066], [4.858, 1.587, 7.742], [4.919, 6.768, 9.607], [4.294, 5.002, 6.82], [9.962, 3.578, 12.129], [5.457, 4.645, 11.4], [3.194, 0.076, 11.212], [9.667, 4.363, 6.225], [8.791, 8.791, 8.368], [0.787, 4.402, 11.759], [9.619, 6.216, 7.888], [8.195, 3.984, 6.846], [4.305, 5.598, 10.585], [8.882, 0.385, 5.274], [7.023, 5.058, 6.489], [9.087, 3.093, 10.824], [2.601, 3.229, 6.009], [4.726, 10.012, 11.352], [6.424, 3.722, 10.435], [2.325, 1.642, 6.11], [1.76, 4.236, 16.465], [7.65, 1.052, 6.119], [1.262, 7.474, 12.416], [9.894, 7.629, 8.624], [5.885, 8.672, 13.233], [5.708, 5.776, 7.077], [1.197, 8.036, 6.349], [8.581, 7.238, 12.482], [0.794, 8.129, 7.946], [0.125, 5.529, 6.794], [5.564, 7.728, 10.679], [8.999, 10.402, 8.374], [2.305, 1.253, 7.713], [8.87, 4.598, 12.918], [0.942, 1.291, 5.367], [7.701, 0.554, 7.671], [5.988, 5.991, 8.665], [3.509, 1.893, 8.62], [7.39, 9.343, 11.057], [6.469, 5.553, 12.297], [8.089, 5.813, 12.071], [0.524, 9.231, 5.496], [5.934, 8.971, 11.626], [6.411, 8.475, 14.768], [2.896, 0.776, 12.622], [8.339, 3.732, 8.442], [2.839, 4.315, 15.222], [3.242, 3.494, 8.629], [4.696, 9.592, 7.186], [5.389, 7.23, 6.416], [7.774, 2.646, 6.066], [4.857, 0.524, 6.484], [4.173, 8.086, 7.093], [8.311, 5.515, 10.47], [3.883, 7.493, 8.587], [3.593, 0.827, 5.501], [8.019, 3.983, 9.997], [2.008, 9.486, 10.842], [0.719, 8.53, 11.316], [1.544, 5.079, 7.454], [6.196, 0.616, 5.586], [10.037, 9.543, 11.967], [4.4, 3.929, 12.353], [10.409, 7.693, 10.166], [0.556, 6.672, 5.728], [9.174, 0.371, 9.9], [10.317, 2.284, 13.031], [10.387, 0.167, 5.854], [2.803, 8.039, 6.232], [2.924, 4.26, 7.224], [8.668, 10.313, 11.344], [10.269, 0.291, 7.464], [6.389, 3.572, 18.021], [9.742, 1.107, 21.689], [7.262, 4.535, 22.674], [4.98, 1.17, 19.695], [2.987, 6.281, 23.651], [6.189, 6.287, 21.227], [1.972, 1.019, 20.355], [4.703, 4.614, 17.785], [10.115, 4.658, 19.628], [11.025, 9.986, 16.695], [6.107, 0.883, 17.348], [9.58, 8.061, 21.724], [10.672, 1.032, 23.429], [6.198, 9.761, 21.292], [3.775, 2.785, 21.754], [7.26, 1.034, 22.681], [9.458, 2.782, 23.775], [4.316, 8.033, 23.612], [8.15, 6.287, 22.056], [2.531, 3.254, 14.074], [11.184, 10.019, 18.792], [2.987, 9.778, 23.654], [5.253, 8.025, 21.762], [8.15, 2.784, 22.056], [2.655, 2.87, 19.984], [9.456, 6.277, 23.771], [1.66, 4.587, 20.4], [3.747, 1.055, 15.427], [9.339, 8.894, 17.104], [8.656, 10.025, 20.094], [10.674, 4.533, 23.416], [5.252, 8.603, 15.91], [7.607, 9.941, 17.166], [4.312, 1.031, 23.602], [1.235, 2.775, 22.712], [4.264, 7.972, 19.83], [8.15, 9.785, 22.059], [9.676, 4.368, 21.677], [3.702, 6.273, 21.77], [9.456, 9.779, 23.782], [1.234, 6.28, 22.715], [1.234, 9.778, 22.724], [7.26, 8.034, 22.683], [1.947, 4.528, 24.488], [5.237, 4.572, 21.752], [5.275, 1.004, 21.758], [6.818, 2.014, 18.998], [10.75, 3.044, 16.971], [4.087, 0.989, 17.304], [6.712, 8.696, 18.336], [10.672, 8.033, 23.424], [2.653, 6.323, 19.881], [4.314, 4.534, 23.6], [9.964, 6.178, 15.513], [1.444, 8.522, 15.921], [1.653, 8.039, 20.289], [11.081, 2.745, 19.053], [9.594, 3.018, 15.473], [5.006, 7.856, 17.79], [3.732, 9.812, 21.728], [1.947, 1.033, 24.498], [10.049, 1.022, 19.695], [8.739, 6.089, 20.102], [3.459, 9.725, 18.012], [4.226, 4.603, 19.827], [2.986, 2.78, 23.649], [1.946, 8.027, 24.496], [3.342, 6.338, 17.919], [2.685, 9.67, 19.905], [7.434, 9.797, 15.103], [8.558, 2.608, 20.02], [6.263, 2.814, 21.081], [6.89, 2.864, 14.694], [7.353, 7.193, 14.995], [1.312, 1.349, 16.557], [8.039, 0.854, 12.363], [2.574, 5.795, 14.62], [1.314, 6.476, 16.497], [3.449, 2.741, 18.124], [9.808, 8.036, 19.381], [10.21, 0.002, 14.9], [9.387, 4.34, 17.783], [4.328, 4.094, 15.82], [11.224, 6.186, 18.713], [2.392, 5.499, 12.407], [9.578, 8.074, 14.308], [8.704, 1.057, 17.952], [1.489, 1.329, 14.12], [4.91, 2.228, 13.837], [8.54, 1.493, 14.296], [5.911, 6.135, 17.409], [7.989, 4.87, 15.772]]}, "notes_on_the_results": {"known_limit": "Where our DFT code holds a lanthanide's 4f shell in the core, it uses pslibrary's PAW files with an added f projector. That projector was set by agreement with VASP, so a repeat in VASP isn't wholly independent. "}, "run_times": ["melt and quench of 2 cells with the learned potential PET-MAD, 64 runs (164 atoms): 3,172 to 6,674 s each on 4 vCPUs (AMD EPYC, Intel Xeon).", "r²SCAN relaxation in our DFT code, 128 runs (164 atoms): 151 to 1,107 s each on 16 vCPUs (AMD EPYC, Intel Xeon).", "HSE06 single point in our DFT code, 4 runs (164 atoms): 592 to 872 s each on 16 vCPUs (AMD EPYC, Intel Xeon)."]}